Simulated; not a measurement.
{"formula": "Fe6O7F5", "space_group": "C2", "property": "magnetic ground state among collinear orders", "method": {"name": "r²SCAN+U (U = 2.5 eV on Fe)", "program": "dft", "known_error": "On oxides and halides with a U in our tests, it told rightly whether a magnet has a net moment or is an antiferromagnet in 158 of 184, missed measured ordered moments by 0.3 μB on average, and gave an order to 10 of 11 that really have none. Its competing phases and elements may have used any of our builds. Put on one zero, their energies agreed within 0.13 meV per atom in nine of ten, but about one magnetic run in fifty ended in another state."}, "notes": ["The moments are spins alone, and a site's is that within a sphere whose radius is about 0.4 of its atom's shortest bond.", "A label such as Fe1 counts that element's sites, in the structure's order.", "In our tests on oxides, the gap in r²SCAN with a U missed measured ones by 0.5 eV on average, and was about as often too wide as too narrow."], "caution": "Some of these results are doubtful; see the notes after them.", "values": {"magnetic_order": "ferrimagnetic", "kind_of_order_is_decided_in_this_method": true, "net_moment_μB_per_formula_unit": 1.0, "magnetisation_T": 0.059, "site_moments_μB": {"Fe1": 3.86, "Fe2": -3.36, "Fe3": 3.9, "Fe4": -3.83, "O3": -0.05, "O4": 0.11, "F1": -0.04, "F2": 0.05, "F3": 0.11}, "list_of_orders": [{"order": "the ground state's order (spins opposed in none of the Fe2–Fe4 pairs at 2.94 Å, none of the Fe1–Fe3 pairs at 2.96 Å, all of the Fe1–Fe4 pairs at 3.38 Å, all of the Fe2–Fe3 pairs at 3.55 Å, all of the Fe1–Fe4 pairs at 3.56 Å, all of the Fe2–Fe3 pairs at 3.59 Å and all of the Fe1–Fe2 pairs at 5.43 Å)", "energy_meV_per_magnetic_atom": -160}, {"order": "spins opposed in half of the Fe2–Fe4 pairs at 2.94 Å, none of the Fe1–Fe3 pairs at 2.96 Å, all of the Fe1–Fe4 pairs at 3.38 Å, half of the Fe2–Fe3 pairs at 3.55 Å, all of the Fe1–Fe4 pairs at 3.56 Å, half of the Fe2–Fe3 pairs at 3.59 Å and half of the Fe1–Fe2 pairs at 5.43 Å", "energy_meV_per_magnetic_atom": -160}, {"order": "spins opposed in all of the Fe2–Fe4 pairs at 2.94 Å, none of the Fe1–Fe3 pairs at 2.96 Å, all of the Fe1–Fe4 pairs at 3.38 Å, none of the Fe2–Fe3 pairs at 3.55 Å, all of the Fe1–Fe4 pairs at 3.56 Å, none of the Fe2–Fe3 pairs at 3.59 Å and none of the Fe1–Fe2 pairs at 5.43 Å", "energy_meV_per_magnetic_atom": -152}, {"order": "parallel spins", "energy_meV_per_magnetic_atom": 0}]}, "structure": {"cell": {"a": 6.88, "b": 6.4, "c": 8.923, "beta": 90.33}, "sites": [["Fe", "2a", 0, 0, 0], ["Fe", "2b", 0, 0.5313, 0.5], ["Fe", "4c", 0.0104, 0.0344, 0.3277], ["Fe", "4c", 0.0409, 0.5386, 0.8255], ["O", "2a", 0, 0.7108, 0], ["O", "4c", 0.0046, 0.3393, 0.6565], ["O", "4c", 0.0057, 0.7272, 0.6548], ["O", "4c", 0.1863, 0.0287, 0.1659], ["F", "2a", 0, 0.3225, 0], ["F", "4c", 0.1932, 0.0335, 0.5026], ["F", "4c", 0.1986, 0.0266, 0.832]], "relaxed_in": "r²SCAN+U (U = 2.5 eV on Fe)", "starting_structure": "a calculated one from the Materials Project"}, "ground_state": {"method": "r²SCAN+U", "program": "dft", "energy_above_hull_meV_per_atom": 51}, "notes_on_the_results": {"notes": ["By their coarse meshes of k-points, the list's energies can be several meV off.", "Spins are parallel out to 3.17 Å, and opposed in all of the Fe1–Fe4 pairs at 3.35 Å and in all of the Fe3–Fe4 pairs at 3.38 Å.", "This is the lowest state found from 31 collinear starts. The list's distances and energies, per Fe, are from rougher runs with fewer k-points, on the structure relaxed from parallel spins. With the two compared states relaxed and with the full k-points, this state lies 170 meV per Fe below parallel spins. In rougher runs, whose k-points may differ, another magnetic order lies only 0.9 meV per Fe above the one that is given, and has a gap in r²SCAN+U that is about 0.5 eV wider. The list leaves out further states, from −143 up.", "The electrons with a U may settle in several states, and this is the lowest that a search found in this cell."]}}